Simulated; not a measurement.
{"material": "amorphous SiO₂/largely crystalline HfO₂ with an oxide layer of 75% Sc and 25% Mg", "family": "dipole layers between amorphous silica and largely crystalline hafnia", "design": {"dopant": "Mg", "codopant": "Sc", "share": 75}, "added_cations_1e14_per_cm2": {"Mg": 1.81, "Sc": 5.44}, "method": "Learned potentials made this structure. NEP89 quenched the two films, and PET-MAD relaxed them, and then, with every mass set to 25 u, melted the middle of the stack at 5000 K, held it at 3200 K for 4.5 ps, cooled it to 1400 K in 9 ps and then to 100 K, and relaxed it. r²SCAN at 500 eV (PAW, Γ point, dipole correction) then relaxed it for up to 12 steps, towards 0.12 eV/Å. Atoms tagged 0 stayed where the potentials put them, and those tagged 2 moved as one body. The undoped stacks' and crystalline oxides' values were calculated beforehand in the DFT code, with the same PAW files. A threshold shift is the vacuum step of a blank, which is the same stack with a layer of HfO₂, less this stack's.", "check_against_measurements": "This method missed its check: for six elements, differences between mean shifts were 0.32 V off, where 0.25 was allowed and predicting no change gives 0.44. That supports a large change's direction, and not its size. The other quantities are unchecked. Measured with Sc alone, in other stacks: −0.05 V for a whole film of its oxide, with fixed charge taken out (Adachi et al., ECS Transactions 11(4), 157, 2007).", "limits": "There is no silicon channel, gate metal or fixed charge, and the layer was put at the interface by hand. The potentials have no explicit long-range electrostatics. PET-MAD's energies favour large dipoles more than r²SCAN's do, so it probably exaggerates differences between layers. The slab's free faces can set its gap. The melt's height is fixed by an assumed volume for each oxide, which the added thickness mostly repeats.", "note": "This is one small glass. Its step scatters from glass to glass by 0.6 to 1.2 V, depending on the layer, so only the mean of many is a prediction. A state's shares are as the DFT code divides it among the atoms, and another division would give other shares.", "zero_of_the_shifts": "The blank only adds HfO₂ to HfO₂, which should shift nothing, yet its vacuum step lies 0.26 ± 0.05 V from that of the stack with no layer, for an unknown cause. So the zero of these shifts is unsure by about that much, and those from the blank were mostly more negative than the measured ones. This layer's mean shift is negative from the blank and positive from the stack with no layer, so the calculation doesn't show which way it moves a threshold.", "threshold_shift_of_all_cells_V": {"mean": -0.183, "standard_error": 0.07, "cells": 128, "mean_from_the_stack_with_no_layer": 0.082}, "r2SCAN": {"vacuum_step_hafnia_less_silica_eV": -0.166, "slab_gap_eV": 2.784, "highest_filled_state_shares": {"O": 0.93, "Si": 0.0, "Hf": 0.06, "Sc": 0.01, "Mg": 0.0}, "lowest_empty_state_shares": {"O": 0.56, "Si": 0.43, "Hf": 0.0, "Sc": 0.01, "Mg": 0.0}, "threshold_shift_V": -1.383, "largest_force_left_eV_per_angstrom": 0.067, "dopants": {"Mg": {"effective_coordination_number": 4.23, "oxygen_bond_angstrom": 2.06, "share_of_its_oxygens_on_Si": 0.33, "share_of_its_oxygens_on_Hf": 0.67}, "Sc": {"effective_coordination_number": 4.43, "oxygen_bond_angstrom": 2.049, "share_of_its_oxygens_on_Si": 0.55, "share_of_its_oxygens_on_Hf": 0.55}}, "Si_O_Si_bridges": 36, "oxygens_on_one_Si": 23, "O_O_bonds": 0}, "structure_from_the_learned_potentials": {"cell_angstrom": [10.5, 10.5, 29.0], "elements": "O O Si O O O O O O O Si O O O Si Si O O Si Si O O Si Si O O Si O Si Si O Si Si Si Si Si O Si Si O Si O Si O O O O O Si O O O O O O Si O O O O O O O Si O O Si O O O O O Hf O O Hf O O O O O Hf Hf Hf O Hf O O O O Hf O O O Hf O O Hf Hf O O O O O O O Hf O O O Hf Hf Hf O O O O O O O O Hf O O O Hf Hf Hf O Hf O Hf O O Hf O O O O Hf Hf Hf O O O Sc O O O O O O Mg Sc O Mg O Sc Sc Sc O Sc O", "tags": "0101110100101101000010010111110001110000000001010000111101111101111110002112122122111122222122111122112112122111211221212211211212222112112212211111111111111111111", "positions_angstrom": [[8.918, 8.432, 8.513], [9.352, 9.677, 15.15], [9.775, 1.052, 7.28], [5.794, 8.568, 17.596], [7.917, 10.024, 10.242], [4.965, 10.3, 13.462], [4.837, 8.443, 8.111], [1.517, 7.216, 15.493], [6.283, 1.078, 8.727], [0.777, 1.049, 6.692], [9.435, 6.91, 17.958], [5.702, 6.305, 5.683], [9.828, 1.777, 14.519], [4.807, 6.664, 10.09], [7.134, 6.383, 6.555], [2.988, 3.315, 17.121], [3.78, 4.45, 5.428], [2.109, 9.531, 5.567], [1.842, 8.138, 6.409], [5.511, 2.351, 8.082], [6.534, 8.3, 15.008], [2.535, 3.349, 7.382], [4.111, 5.93, 6.079], [8.727, 3.696, 10.624], [6.579, 3.515, 7.859], [5.618, 0.172, 15.908], [7.911, 0.974, 9.554], [6.713, 6.791, 12.856], [5.532, 9.004, 16.108], [8.883, 8.686, 10.088], [4.159, 5.885, 7.703], [8.142, 3.76, 7.581], [2.794, 3.078, 8.951], [9.094, 0.372, 14.129], [1.282, 4.182, 11.346], [0.441, 9.616, 12.105], [8.94, 2.442, 6.98], [2.239, 0.499, 6.266], [9.228, 8.556, 6.923], [8.087, 7.658, 6.153], [5.133, 6.892, 8.546], [8.111, 5.044, 6.556], [3.501, 2.99, 6.117], [4.367, 2.756, 9.15], [4.866, 2.257, 6.607], [10.278, 3.689, 11.081], [2.849, 6.98, 5.76], [8.0, 4.832, 11.534], [3.508, 9.333, 8.441], [3.264, 0.193, 7.547], [6.653, 6.576, 8.097], [2.259, 8.384, 7.978], [8.172, 7.411, 10.796], [10.328, 8.827, 10.802], [1.881, 3.132, 12.428], [2.684, 0.643, 10.573], [0.204, 7.961, 6.465], [2.283, 4.247, 9.998], [8.018, 2.203, 10.629], [4.086, 8.537, 15.428], [1.178, 8.705, 13.227], [1.765, 2.648, 16.3], [8.663, 4.085, 9.092], [5.95, 0.755, 14.372], [3.339, 9.775, 9.965], [1.509, 0.208, 11.568], [8.072, 6.389, 12.038], [2.072, 1.726, 9.514], [1.51, 5.718, 11.843], [9.102, 10.183, 6.67], [2.8, 1.732, 5.335], [9.939, 0.973, 8.9], [10.309, 8.035, 23.239], [7.247, 2.418, 16.961], [1.581, 10.277, 16.18], [6.808, 2.788, 23.241], [1.479, 4.968, 20.026], [1.562, 4.081, 23.613], [3.309, 1.312, 21.851], [8.533, 5.271, 20.124], [10.307, 9.287, 21.655], [3.309, 2.786, 23.239], [3.9, 2.435, 12.892], [3.614, 9.09, 19.438], [3.514, 0.133, 17.98], [6.761, 4.306, 19.542], [8.559, 1.642, 23.665], [3.309, 6.563, 21.853], [6.81, 6.562, 21.853], [8.557, 9.331, 23.613], [8.559, 5.45, 22.14], [3.106, 7.716, 18.092], [10.31, 6.565, 21.849], [1.558, 1.64, 23.663], [1.533, 0.908, 17.867], [8.615, 10.438, 20.008], [9.669, 10.451, 12.667], [10.155, 4.102, 19.511], [3.309, 8.036, 23.24], [5.058, 1.64, 23.665], [2.642, 1.457, 14.106], [4.005, 6.964, 12.983], [10.308, 1.314, 21.852], [5.407, 2.824, 19.223], [0.044, 2.342, 18.444], [5.059, 6.89, 23.665], [6.172, 4.035, 16.246], [6.808, 9.286, 21.656], [10.308, 4.037, 21.659], [6.697, 5.126, 17.719], [10.174, 9.253, 19.541], [1.025, 2.748, 14.396], [6.81, 8.035, 23.24], [5.155, 8.02, 20.0], [4.401, 4.327, 12.395], [5.054, 4.081, 23.614], [8.555, 4.082, 23.615], [2.928, 4.883, 17.488], [6.809, 1.313, 21.853], [0.294, 7.846, 18.185], [8.561, 6.89, 23.665], [5.059, 0.2, 22.14], [0.768, 4.674, 14.365], [10.102, 10.4, 17.844], [3.308, 4.036, 21.655], [5.25, 1.252, 18.092], [8.58, 1.459, 18.209], [1.557, 0.2, 22.138], [1.532, 10.196, 19.726], [5.058, 5.45, 22.141], [5.058, 9.33, 23.613], [8.557, 0.201, 22.14], [6.808, 4.035, 21.657], [9.853, 5.374, 18.014], [6.723, 9.045, 19.458], [1.557, 9.331, 23.611], [5.127, 0.054, 19.919], [8.318, 2.85, 19.538], [3.309, 9.285, 21.656], [10.309, 2.786, 23.241], [3.204, 6.704, 16.436], [1.558, 5.451, 22.141], [1.557, 6.89, 23.665], [6.972, 0.21, 18.216], [8.496, 7.848, 19.016], [0.221, 8.839, 16.255], [9.228, 6.63, 13.2], [4.456, 2.799, 16.642], [9.048, 7.258, 16.416], [7.112, 4.989, 14.78], [7.488, 0.581, 13.968], [3.918, 1.329, 11.337], [2.753, 10.006, 14.622], [7.92, 6.777, 14.87], [4.618, 5.477, 15.546], [5.363, 5.426, 13.713], [2.759, 2.578, 18.58], [0.813, 6.527, 13.673], [3.352, 4.31, 19.641], [3.613, 5.878, 11.406], [5.515, 2.297, 14.157], [5.315, 8.318, 13.326], [5.038, 5.272, 20.076]]}, "structure_after_r2SCAN": {"cell_angstrom": [10.5, 10.5, 29.0], "elements": "O O Si O O O O O O O Si O O O Si Si O O Si Si O O Si Si O O Si O Si Si O Si Si Si Si Si O Si Si O Si O Si O O O O O Si O O O O O O Si O O O O O O O Si O O Si O O O O O Hf O O Hf O O O O O Hf Hf Hf O Hf O O O O Hf O O O Hf O O Hf Hf O O O O O O O Hf O O O Hf Hf Hf O O O O O O O O Hf O O O Hf Hf Hf O Hf O Hf O O Hf O O O O Hf Hf Hf O O O Sc O O O O O O Mg Sc O Mg O Sc Sc Sc O Sc O", "tags": "0101110100101101000010010111110001110000000001010000111101111101111110002112122122111122222122111122112112122111211221212211211212222112112212211111111111111111111", "positions_angstrom": [[8.918, 8.432, 8.513], [9.057, 9.299, 14.956], [9.775, 1.052, 7.28], [5.563, 8.423, 17.523], [7.916, 9.996, 10.23], [4.876, 10.284, 13.349], [4.837, 8.443, 8.111], [1.121, 7.125, 15.57], [6.283, 1.078, 8.727], [0.777, 1.049, 6.692], [8.927, 6.807, 18.078], [5.702, 6.305, 5.683], [9.692, 1.497, 14.566], [4.789, 6.665, 10.09], [7.134, 6.383, 6.555], [2.582, 3.229, 17.171], [3.78, 4.45, 5.428], [2.109, 9.531, 5.567], [1.842, 8.138, 6.409], [5.511, 2.351, 8.082], [6.048, 8.157, 14.86], [2.535, 3.349, 7.382], [4.111, 5.93, 6.079], [8.697, 3.676, 10.62], [6.579, 3.515, 7.859], [5.337, 0.022, 15.864], [7.918, 0.953, 9.549], [6.626, 6.784, 12.761], [5.148, 8.869, 16.065], [8.88, 8.652, 10.091], [4.159, 5.885, 7.703], [8.142, 3.76, 7.581], [2.794, 3.078, 8.951], [8.918, 0.146, 14.087], [1.246, 4.136, 11.383], [0.389, 9.579, 12.088], [8.94, 2.442, 6.98], [2.239, 0.499, 6.266], [9.228, 8.556, 6.923], [8.087, 7.658, 6.153], [5.133, 6.892, 8.546], [8.111, 5.044, 6.556], [3.501, 2.99, 6.117], [4.367, 2.756, 9.15], [4.866, 2.257, 6.607], [10.242, 3.678, 11.073], [2.849, 6.98, 5.76], [7.936, 4.791, 11.514], [3.508, 9.333, 8.441], [3.264, 0.193, 7.547], [6.653, 6.576, 8.097], [2.259, 8.384, 7.978], [8.168, 7.373, 10.779], [10.338, 8.762, 10.774], [1.776, 3.047, 12.452], [2.632, 0.655, 10.579], [0.204, 7.961, 6.465], [2.269, 4.214, 10.031], [8.005, 2.18, 10.616], [3.616, 8.48, 15.635], [1.122, 8.714, 13.237], [1.378, 2.56, 16.321], [8.663, 4.085, 9.092], [5.782, 0.654, 14.401], [3.332, 9.798, 9.963], [1.423, 0.197, 11.524], [7.999, 6.345, 12.018], [2.058, 1.717, 9.477], [1.477, 5.663, 11.892], [9.102, 10.183, 6.67], [2.8, 1.732, 5.335], [9.939, 0.973, 8.9], [9.77, 7.915, 23.319], [6.988, 2.388, 16.878], [1.089, 10.182, 16.229], [6.269, 2.667, 23.321], [0.952, 4.844, 20.098], [1.022, 3.96, 23.693], [2.77, 1.192, 21.932], [8.006, 5.17, 20.195], [9.768, 9.167, 21.735], [2.77, 2.666, 23.319], [3.759, 2.393, 12.998], [3.062, 8.992, 19.553], [2.986, -0.009, 18.05], [6.234, 4.212, 19.634], [8.02, 1.522, 23.746], [2.77, 6.443, 21.934], [6.271, 6.442, 21.933], [8.018, 9.21, 23.693], [8.02, 5.33, 22.22], [2.596, 7.61, 18.213], [9.771, 6.444, 21.93], [1.019, 1.52, 23.744], [1.03, 0.808, 17.92], [8.076, 10.319, 20.075], [9.543, 10.338, 12.608], [9.628, 3.995, 19.585], [2.77, 7.916, 23.32], [4.519, 1.52, 23.745], [2.459, 1.367, 14.164], [3.931, 7.071, 12.892], [9.769, 1.193, 21.933], [4.885, 2.722, 19.361], [-0.434, 2.24, 18.502], [4.52, 6.77, 23.745], [5.818, 3.937, 16.231], [6.269, 9.166, 21.737], [9.769, 3.917, 21.739], [6.171, 4.954, 17.788], [9.642, 9.167, 19.622], [0.806, 2.6, 14.386], [6.271, 7.915, 23.32], [4.657, 7.948, 19.965], [4.233, 4.334, 12.541], [4.516, 3.961, 23.694], [8.016, 3.962, 23.695], [2.492, 4.786, 17.569], [6.27, 1.193, 21.933], [-0.2, 7.719, 18.322], [8.022, 6.77, 23.746], [4.52, 0.08, 22.22], [0.549, 4.539, 14.306], [9.586, 10.271, 17.871], [2.769, 3.916, 21.735], [4.65, 1.169, 18.244], [8.086, 1.385, 18.232], [1.018, 0.08, 22.218], [0.99, 10.126, 19.8], [4.519, 5.33, 22.221], [4.519, 9.21, 23.694], [8.018, 0.081, 22.22], [6.269, 3.915, 21.737], [9.333, 5.264, 18.083], [6.222, 8.971, 19.467], [1.018, 9.211, 23.691], [4.567, -0.048, 20.009], [7.806, 2.757, 19.572], [2.77, 9.165, 21.736], [9.77, 2.666, 23.321], [2.81, 6.642, 16.549], [1.019, 5.33, 22.221], [1.018, 6.77, 23.745], [6.409, 0.225, 18.306], [7.992, 7.747, 19.124], [-0.205, 8.687, 16.38], [9.1, 6.558, 13.219], [4.067, 2.726, 16.715], [8.578, 7.215, 16.541], [6.754, 5.118, 14.886], [7.326, 0.464, 13.977], [3.822, 1.383, 11.373], [2.321, 9.828, 14.712], [7.658, 6.855, 14.845], [4.164, 5.396, 15.594], [5.053, 5.606, 13.865], [2.328, 2.447, 18.605], [0.623, 6.404, 13.717], [2.838, 4.202, 19.719], [3.555, 5.842, 11.415], [5.36, 2.221, 14.279], [5.306, 8.385, 12.933], [4.503, 5.181, 20.151]]}, "run_times": ["melt and quench of 2 cells with the learned potential PET-MAD, 64 runs (163 atoms): 2,967 to 6,470 s each on 4 vCPUs (AMD EPYC, Intel Xeon).", "r²SCAN relaxation, 128 runs (163 atoms): 99 to 826 s each on 16 vCPUs (AMD EPYC, Intel Xeon).", "HSE06 single point, 4 runs (163 atoms): 669 to 952 s each on 16 vCPUs (Intel Xeon)."]}